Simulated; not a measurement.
{"property": "adsorption energy", "adsorbate": "BuOH", "adsorbate_name": "butanol", "adsorbate_formula": "C4H10O", "surface": "α-cristobalite SiO₂(101) with 4.9 single silanols per nm²", "series": ["Adsorption of water and the alcohols, ROH, on α-cristobalite SiO₂(101) with 4.9 single silanols per nm², changing the group R", "Adsorption of butyl compounds, BuX, on α-cristobalite SiO₂(101) with 4.9 single silanols per nm², changing the head group X", "Adsorption of BuOH on hydroxylated crystalline oxides, changing the oxide", "Adsorption of BuOH on the metals, nitrides and oxides that meet in selective deposition, changing the surface"], "definition": "The energy of the slab with one adsorbate, less those of the relaxed clean slab and the free adsorbate, so that a negative one means binding. It has no zero-point, thermal or spin–orbit term.", "method": "Plane-wave PAW DFT, with a dipole correction and Gaussian smearing of 0.01 eV, extrapolated to none. r²SCAN+rVV10 relaxed the slabs at a cutoff of 570 eV with the Γ point. rev-vdW-DF2, RPBE-D3, HSE06-D3 and ωB97M-V are self-consistent single points on those structures, at 510 eV (570 for ωB97M-V). D3 is the dftd3 library's, with zero damping for RPBE and Becke–Johnson damping for HSE06. The free adsorbate is in a box, at Γ, relaxed from a conformer that the learned potential OrbMol chose. The DFT code's cutoffs are the middle of a smooth edge, and its single points have its search for lower electronic states. The slab's runs have no spin, and that with the adsorbate was tested for a magnetic state.", "slab": "The slab was cut from the bulk crystal, with two sheets of tetrahedra. Its lowest layers are held at the bulk's places, and their cut bonds are capped with H. Its top was annealed with the learned potential PET-MAD-S 1.6, and r²SCAN+rVV10 then chose among several forms. Its cell has 64 O, 32 Si and 16 H, and one adsorbate on one side, which is 0.61 per nm².", "search": "The learned potential PET-MAD with D3 and another learned potential proposed poses from 240 starts and 48 further moves. DFT took a few steps in 10 trials, and went on to relax 4. The search was for the whole molecule, and didn't look for its reactions, whose products may lie much lower. Starts were put in contact, so a barrier may lie between the gas and a structure here.", "known_errors": "Against 14 measured energies of small molecules on hydroxylated silica, r²SCAN+rVV10 failed our check. It missed them by 0.51 eV on average (95% of their mean), mostly binding too strongly, and changes between like cases by 0.30 eV (326%). The other methods' errors in the energies were 83% in rev-vdW-DF2, 78% in RPBE-D3, 101% in HSE06-D3 and 93% in ωB97M-V. All but one of those cases set a powder against the best site of a small patch of glass, which has deep hollows and strained Si. They leave out additions across a Si–O bond, by a rule made after the first results. On quartz, the one crystal, r²SCAN+rVV10's error was 5%. In 76 adsorptions of molecules on silicon and, less often, its oxide and nitride, mostly weak ones, the mean differences from our values corrected to CCSD(T) were 8% (0.05 eV) for r²SCAN+rVV10, 10% for rev-vdW-DF2, 12% for ωB97M-V, 15% for RPBE-D3 and 17% for HSE06-D3. In 70 random cases, two searches that were at least as thorough as this one differed by over 0.05 eV in five (by up to 1.2 eV, or about 50%), and in a sixth only one of them found a minimum with the molecule whole. So a lower structure is missed in a few per cent or more. In 25 cases, 1.3 to 2 times the area moved the energy by 0.02 eV on average (1%), and 0.19 at most. In 27 cases on nine crystalline faces, a slab half as thick again moved it by 0.01 eV on average (1%) and 0.08 at most, but on rutile TiO₂(110) the thickness moved it by up to 0.3 eV (12%).", "adsorption_energy_eV": {"r²SCAN+rVV10": -0.98, "rev-vdW-DF2": -0.92, "RPBE-D3": -0.85, "HSE06-D3": -0.99, "ωB97M-V": -0.95}, "agreement": "The 5 functionals agree on the sign. They span 0.14 eV, or 14% of r²SCAN+rVV10's value.", "log10_of_the_desorption_rate_per_s": {"about": "Only an estimate, which takes the binding energy for the barrier. Its prefactor of 1e16 per second is assumed, and could be off by two or three powers of ten. Each 0.1 eV of error in the energy is about another, and r²SCAN+rVV10 mostly binds too strongly, so the true rate is probably higher, and may lie outside the range. A reaction may come first.", "150 °C": {"r²SCAN+rVV10": 4, "range_over_the_functionals": [4, 6]}, "300 °C": {"r²SCAN+rVV10": 7, "range_over_the_functionals": [7, 9]}}, "in_r²SCAN+rVV10": {"geometry": {"about": "A bond here is a distance within 0.4 Å of the sum of two covalent radii, or 0.3 Å with H.", "binding": "No atom of it is within bonding distance of the surface. It donates 1 hydrogen bond and accepts 2 hydrogen bonds.", "hydrogen_bonds_ang": [{"surface O–H···O": 1.73}, {"surface O–H···O": 1.8}, {"adsorbate O–H···O": 1.86}], "height_of_its_lowest_O_over_the_outermost_O_ang": 0.95, "its_most_changed_bonds_free_and_adsorbed_ang": {"O–H": [[0.96, 0.977]], "C–O": [[1.427, 1.442]]}, "largest_move_in_the_slab_but_for_H_ang": {"O": 0.46}, "shortest_distance_to_its_periodic_images_ang": 7.92}, "parts_of_the_energy_eV": {"straining_the_slab": 0.28, "straining_the_adsorbate": 0.04, "joining_the_two_in_those_shapes": -1.3}, "rVV10's_term_within_the_whole_eV": -0.25, "bader_charges_e": {"net_on_the_adsorbate's_atoms": 0.04, "at_its_closest_bonds_before_and_after": {"surface H (which had bonds to 1 O)": [0.62, 0.65], "adsorbate O (which had bonds to 1 C and 1 H)": [-1.12, -1.18], "adsorbate H (which had bonds to 1 O)": [0.56, 0.62], "surface O (which had bonds to 1 H and 1 Si)": [-1.46, -1.45]}}, "dipole_of_the_free_adsorbate_debye": 1.44, "shift_of_the_vacuum_level_on_adsorption_eV": -0.33, "other_relaxed_structures": [{"binding": "No atom of it is within bonding distance of the surface. It accepts 1 hydrogen bond.", "energy_from_the_same_zero_eV": -0.78}], "structure": {"about": "In Å, from the slab's nearest atom, with z along the outward normal.", "cell_ang": [[12.857, 0.0, 0.0], [-2.052, 12.692, 0.0], [0.0, 0.0, 29.0]], "adsorbate": ["C -2.17 -1.17 2.13", "C -1.41 -2.27 1.40", "C -0.06 -2.62 2.01", "C 0.93 -1.47 2.07", "O 1.23 -0.95 0.76", "H -1.65 -0.21 2.07", "H -3.16 -1.03 1.69", "H -2.30 -1.42 3.19", "H -1.28 -1.99 0.35", "H -2.02 -3.19 1.38", "H -0.20 -2.98 3.04", "H 0.40 -3.44 1.45", "H 0.53 -0.63 2.64", "H 1.86 -1.78 2.55", "H 1.70 -1.64 0.26"], "nearest_atoms_of_the_slab": ["H 0.00 0.00 0.00", "H 2.37 0.36 0.26", "O 3.02 -2.70 -0.51", "H 3.90 -2.47 -0.18", "O -0.58 0.53 -0.59", "O -1.08 -3.90 -1.57", "O 3.06 0.96 -0.06", "O 0.08 -1.54 -2.12", "O -2.68 -5.61 -0.22", "Si -0.76 -0.15 -2.05", "Si 2.95 -3.33 -2.02", "O -2.29 -0.56 -2.39", "Si -0.05 -3.10 -2.53", "O 1.42 -3.72 -2.32", "Si -2.35 -4.90 -1.65", "O -4.77 -0.72 -1.55", "H -2.38 -6.52 -0.11", "O 3.52 -2.25 -3.08", "O -3.67 -4.03 -2.01", "Si 3.11 1.53 -1.56"]}}, "orbital_levels_from_the_vacuum_eV": {"about": "A thin slab's edges differ from a thick crystal's, and may be those of either face. An empty level within 1.2 eV of the vacuum is left out.", "r²SCAN+rVV10": {"clean_slab_over_the_whole_zone": {"highest_filled": -8.31, "lowest_empty": -1.59}, "free_adsorbate": {"highest_filled": -6.48}, "with_the_adsorbate_on_the_mesh": {"highest_filled": -7.43, "lowest_empty": -1.26, "shares_of_those_on_the_adsorbate": [0.9, 0.08]}}, "HSE06": {"clean_slab_over_the_whole_zone": {"highest_filled": -9.17, "lowest_empty": -1.4}, "free_adsorbate": {"highest_filled": -7.42}, "with_the_adsorbate_on_the_mesh": {"highest_filled": -8.26, "shares_of_those_on_the_adsorbate": [0.91]}}}, "runs_below": "They are those on the slab with its adsorbate, and any that ran out of memory. The references' had like inputs, and are left out with their warnings. The first steps were stopped after six on purpose, which the DFT code can call a failure.", "run_times": ["relaxations with a learned potential, and not DFT (127 atoms): 38 s on one shared H100.", "search for poses with the learned potential PET-MAD-S 1.6.0 and D3 (127 atoms): 1,996 s on 16 vCPUs (AMD EPYC).", "r²SCAN+rVV10 first steps from several poses in the DFT code, 3 runs (127 atoms): 178 to 360 s each on 8 vCPUs (AMD EPYC).", "r²SCAN+rVV10 relaxation, 4 runs (127 atoms): 34 to 274 s each on 8 vCPUs (AMD EPYC).", "r²SCAN+rVV10 single point, 3 runs (127 atoms): 109 to 201 s each on 8 vCPUs (AMD EPYC).", "rev-vdW-DF2 and RPBE single points (127 atoms): 52 s on 8 vCPUs (AMD EPYC).", "HSE06 single point (127 atoms): 18 s on one H200.", "ωB97M-V single point (127 atoms): 18 s on one H200."]}